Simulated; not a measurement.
{"property": "core-level binding energies and their shifts (XPS)", "surface": "bare α-Al₂O₃(0001)", "species": "W(NtBu)2(NMe2)2 (bis(tert-butylimido)bis(dimethylamido)tungsten), adsorbed whole. 3 of its N are each bonded to 1 Al of the surface; its W is bonded to 2 O of the surface.", "structure_from": "r²SCAN+rVV10 in our DFT code relaxed it, after a search with a learned potential. It's the lowest structure found in which the adsorbate stays whole, and its reactions, which may lead lower, weren't searched for. In that functional it lies at -3.98 eV from the clean slab and the free adsorbate.", "series": ["Core levels after adsorption of compounds of W on bare α-Al₂O₃(0001), changing the ligands", "Core levels after adsorption of W(NtBu)2(NMe2)2 on bare oxides, changing the oxide", "Core levels after adsorption of W(NtBu)2(NMe2)2 on α-Al₂O₃(0001), changing how the surface is ended"], "slab": "The slab was cut from the bulk crystal, with 4 Al–O₃–Al layers, of which the lowest is held. Its back is bare and relaxed. Here its cell has 56 Al, 84 O, W, 12 C, 4 N and 30 H in all, on 1.37 nm², which makes 0.73 of the added species per nm².", "definition": "A binding energy is the energy that takes one electron out of that atom's core shell, with the other electrons relaxed and the nuclei held, as in the main line of an X-ray photoelectron spectrum (XPS). It counts from the clean face's vacuum level, with the substrate's own lines held where they are on the clean face, as spectra are aligned in practice. A measured spectrum counts from the sample's Fermi level, and so lies several eV lower, so it's the distances between the lines here, the substrate's included, that compare with one. A shift is this line less the other, so that a positive one is a higher binding energy. Its initial-state part is the change in the depth of the shell's Kohn–Sham level without a hole, and its final-state part is the rest, which is negative where the hole is better screened. Satellites, multiplets and vibrations are left out.", "method": "Plane-wave PAW DFT in VASP 6.6.1, in r²SCAN, HSE06 and PBEsol, all on that one structure, with a cutoff of 450 eV, real-space projectors, Gaussian smearing of 0.05 eV, the Γ point, and the Coulomb kernel cut off across the vacuum. The PAW files are Al_GW, O, W_sv_GW, C, N_GW and H. Each energy is the difference of two self-consistent total energies, with and without the hole (ΔSCF). The hole is spherical and has no spin, and the rest of the core is frozen. The runs have no spin. The electron leaves the slab. Our own classical correction turns the thin slab, with a hole in every cell, into a thick solid with one hole. It treats the hole as a charge in a layered dielectric (after Komsa and Pasquarello, Phys. Rev. Lett. 110, 095505, 2013), whose permittivity is the slab's own answer to a field in r²SCAN. With a hole the bands' fillings are held, with few or no empty bands, so VASP's warnings of too few bands and of their order are expected. The energy is minimised until a step gains under 3 meV, or for at most 16 steps (twice, if those still gain over 30), in PBEsol from the ground state's orbitals, and then in each other functional from the last one's. That aims at the state which grows out of the ground state, though where the hole pulls an empty level down, electrons can drift into it. Charges are Bader's, from critic2, and count the hole's own. They're only a rough guide to a shift, since a hole makes its atom's basin swell, and the border between two atoms of one element moves easily. So a species' gain of Bader electrons overstates what the hole draws from the slab, most of all where its atom is bonded to the surface. A bond here is a distance within about 0.4 Å of the sum of two covalent radii.", "scale": "The calculation gives only differences, so each functional is made to match one measured line of each element, which no shift depends on: W 4f7/2 at 31.4 eV from the Fermi level in tungsten (as given by the X-Ray Data Booklet), with HSE06 made to match r²SCAN on a smaller cell of it; N 1s at 405.52 eV in NH3 gas (as given by Jana and Herbert, 2023); C 1s at 290.84 eV in CH4 gas (as given by Wang and Chong, 2025); O 1s at 539.9 eV in H2O gas (as given by Ozaki et al., 2016); Al 2p3/2 at 72.7 eV from the Fermi level in aluminium (as given by Preobrajenski et al., 2021), with HSE06 made to match r²SCAN on AlCl3 gas instead. ", "known_errors": "Our lab check was on OH, water and small molecules on oxides, half of them on TiO₂. r²SCAN missed 14 measured shifts between two lines of one element in one sample by 0.30 eV on average, or 11% of their mean size (HSE06 by 0.31 eV and PBEsol by 0.29 eV), and by 1.1 at most, and had the right sign in 14 of the 14 of 0.2 eV or more. It missed 4 distances between lines of unlike elements by 0.34 eV on average, or 0.16% (HSE06 by 0.26 eV and PBEsol by 0.53 eV), and by 0.5 at most. That met our own marks. It had no case like this one, with such a species on this sort of substrate, so these values' errors may be larger. A transition metal's own line in a compound is less sure: r²SCAN missed 6 measured shifts of Ti, Cr, Fe and Co between gases by 0.45 eV on average, or 18% (HSE06 by 0.30 eV). The scale of W and Al is set in a metallic crystal, and carries over to other materials less well. On such scales r²SCAN's binding energies of gases were off from measurements by -0.1 to +0.1 eV for Sn, -1.2 to -0.3 eV for Ti, -1.1 to -0.3 eV for Cr, +0.3 to +0.4 eV for Fe and +0.2 to +0.9 eV for Co (at most 0.3%), and no other element was tested. A distance between such a line and another element's has that error too, and shifts between like compounds should be surer. On the molecules by which we chose the PAW files, r²SCAN's shifts differed on average from those of all-electron PySCF, whose whole core relaxes, by 0.07 eV for W (1%; 4 molecules; 0.03 eV in the final-state part alone), 0.04 eV for N (1%; 8 molecules; 0.02 eV in the final-state part alone), 0.05 eV for C (1%; 10 molecules; 0.03 eV in the final-state part alone), 0.03 eV for O (2%; 8 molecules; 0.05 eV in the final-state part alone) and 0.15 eV for Al (6%; 6 molecules; 0.09 eV in the final-state part alone). In tests on a few insulators and semiconductors, a line moved by 0.03 eV on average and 0.16 at most with the holes twice as far apart, at the same coverage (21 holes, in PBEsol); by 0.03 eV on average and 0.10 at most with a thicker slab (9 holes, in PBEsol); by 0.01 eV on average and 0.08 at most with a finer k-mesh (15 holes, in PBEsol); by 0.03 eV on average and 0.13 at most with a cutoff of 600 eV and exact projectors (9 holes, in r²SCAN). Between our thin slabs of one compound, the distance of the substrate's own lines from each other varies by up to about 0.4 eV (0.7 in SrTiO₃). No shift of a surface species from a free molecule was checked against measurements, and such a one also has the error of the face's vacuum level. The lines are for this coverage, and include the field of the species in the other cells. In three PBEsol tests outside metals, a quarter of the coverage moved a line by 0.14 to 0.37 eV, or 14 to 27% of the species' change to the vacuum level. A line also depends on its structure: bonds 0.02 Å shorter moved one molecule's Hf 4f by 0.22 eV.", "substrate": {"about": "Its own lines are of a hole on one atom near the clean slab's middle, which is only 3 Å under its outermost atoms, moved by their initial-state shifts to the mean of that element's atoms there.", "binding_energy_eV": {"Al 2p3/2": {"r²SCAN": 78.69, "HSE06": 78.57, "PBEsol": 78.47}, "O 1s": {"r²SCAN": 535.34, "HSE06": 535.24, "PBEsol": 535.46}}, "electronic_permittivity_in_the_slab's_middle_in_r²SCAN": 3.2, "change_of_the_vacuum_level_from_the_clean_face's_in_r²SCAN_eV": -1.35}, "lines": [{"line": "W 4f7/2", "atom": "W1", "which_is": "W in W(NtBu)2(NMe2)2, bonded to 4 N, and to 2 O of the surface", "atoms_like_it_with_itself": 1, "bond_lengths_ang": {"N": [1.75, 1.88, 2.18, 2.2], "surface O": [2.4, 2.66]}, "height_over_the_clean_face's_outermost_heavy_atom_ang": 2.1, "doubt": "Its energy was slow to settle, probably as electrons drifted into a level that the hole pulls down. So every functional's value may include some or all of that transfer, and a measured line may be split, or lie higher. ", "binding_energy_eV": {"r²SCAN": 39.79, "HSE06": 40.07, "PBEsol": 39.45}, "shifts": [{"from": "free W(NtBu)2(NMe2)2's W bonded to 4 N", "eV": {"r²SCAN": 1.65, "HSE06": 1.76, "PBEsol": 1.58}, "initial-state_part_in_r²SCAN_eV": 2.72, "final-state_part_in_r²SCAN_eV": -1.07}], "in_r²SCAN": {"bader_charge_without_and_with_the_hole_e": [2.49, 2.19], "species'_gain_of_bader_electrons_with_the_hole": 0.31, "correction_for_the_hole's_images_already_included_eV": 2.6}}, {"line": "N 1s", "atom": "N2", "which_is": "N in W(NtBu)2(NMe2)2, bonded to 2 C and W, and to Al of the surface", "atoms_like_it_with_itself": 2, "bond_lengths_ang": {"C": [1.47, 1.48], "W": [2.2], "surface Al": [1.9]}, "height_over_the_clean_face's_outermost_heavy_atom_ang": 2.1, "binding_energy_eV": {"r²SCAN": 404.05, "HSE06": 404.15, "PBEsol": 404.22}, "shifts": [{"from": "free W(NtBu)2(NMe2)2's N bonded to 2 C and W", "eV": {"r²SCAN": 0.73, "HSE06": 0.77, "PBEsol": 0.72}, "initial-state_part_in_r²SCAN_eV": 1.39, "final-state_part_in_r²SCAN_eV": -0.66}], "in_r²SCAN": {"bader_charge_without_and_with_the_hole_e": [-1.35, -1.27], "species'_gain_of_bader_electrons_with_the_hole": 0.17, "range_of_the_like_atoms'_initial-state_shifts_from_this_one_eV": [0.0, 0.1], "correction_for_the_hole's_images_already_included_eV": 2.57}}, {"line": "C 1s", "atom": "C3", "which_is": "C in W(NtBu)2(NMe2)2, bonded to 3 H and N", "atoms_like_it_with_itself": 4, "bond_lengths_ang": {"H": [1.09, 1.09, 1.1], "N": [1.48]}, "height_over_the_clean_face's_outermost_heavy_atom_ang": 2.7, "binding_energy_eV": {"r²SCAN": 290.84, "HSE06": 290.88, "PBEsol": 290.78}, "shifts": [{"from": "free W(NtBu)2(NMe2)2's C bonded to 3 H and N", "eV": {"r²SCAN": -0.03, "HSE06": -0.01, "PBEsol": -0.05}, "initial-state_part_in_r²SCAN_eV": 0.87, "final-state_part_in_r²SCAN_eV": -0.9}], "in_r²SCAN": {"bader_charge_without_and_with_the_hole_e": [0.27, -0.81], "species'_gain_of_bader_electrons_with_the_hole": 0.13, "range_of_the_like_atoms'_initial-state_shifts_from_this_one_eV": [-0.1, 0.31], "correction_for_the_hole's_images_already_included_eV": 2.6}}, {"line": "N 1s", "atom": "N4", "which_is": "N in W(NtBu)2(NMe2)2, bonded to C and W, and to Al of the surface", "atoms_like_it_with_itself": 1, "bond_lengths_ang": {"C": [1.5], "W": [1.88], "surface Al": [1.99]}, "height_over_the_clean_face's_outermost_heavy_atom_ang": 2.2, "binding_energy_eV": {"r²SCAN": 402.83, "HSE06": 402.96, "PBEsol": 403.02}, "shifts": [{"from": "free W(NtBu)2(NMe2)2's N bonded to C and W", "eV": {"r²SCAN": 0.77, "HSE06": 0.83, "PBEsol": 0.74}, "initial-state_part_in_r²SCAN_eV": 1.61, "final-state_part_in_r²SCAN_eV": -0.84}], "in_r²SCAN": {"bader_charge_without_and_with_the_hole_e": [-1.33, -1.22], "species'_gain_of_bader_electrons_with_the_hole": 0.21, "correction_for_the_hole's_images_already_included_eV": 2.59}}, {"line": "N 1s", "atom": "N5", "which_is": "N in W(NtBu)2(NMe2)2, bonded to C and W", "atoms_like_it_with_itself": 1, "bond_lengths_ang": {"C": [1.46], "W": [1.75]}, "height_over_the_clean_face's_outermost_heavy_atom_ang": 3.8, "doubt": "Its energy was slow to settle, probably as electrons drifted into a level that the hole pulls down. So every functional's value may include some or all of that transfer, and a measured line may be split, or lie higher. ", "binding_energy_eV": {"r²SCAN": 403.39, "HSE06": 403.59, "PBEsol": 403.54}, "shifts": [{"from": "free W(NtBu)2(NMe2)2's N bonded to C and W", "eV": {"r²SCAN": 1.33, "HSE06": 1.45, "PBEsol": 1.27}, "initial-state_part_in_r²SCAN_eV": 2.32, "final-state_part_in_r²SCAN_eV": -0.99}], "in_r²SCAN": {"bader_charge_without_and_with_the_hole_e": [-1.06, -1.03], "species'_gain_of_bader_electrons_with_the_hole": 0.28, "correction_for_the_hole's_images_already_included_eV": 2.6}}, {"line": "C 1s", "atom": "C6", "which_is": "C in W(NtBu)2(NMe2)2, bonded to N and 3 C", "atoms_like_it_with_itself": 1, "bond_lengths_ang": {"N": [1.5], "C": [1.52, 1.53, 1.53]}, "height_over_the_clean_face's_outermost_heavy_atom_ang": 3.3, "binding_energy_eV": {"r²SCAN": 291.29, "HSE06": 291.4, "PBEsol": 291.37}, "shifts": [{"from": "free W(NtBu)2(NMe2)2's C bonded to N and 3 C", "eV": {"r²SCAN": 0.29, "HSE06": 0.31, "PBEsol": 0.26}, "initial-state_part_in_r²SCAN_eV": 1.1, "final-state_part_in_r²SCAN_eV": -0.81}], "in_r²SCAN": {"bader_charge_without_and_with_the_hole_e": [0.37, -0.7], "species'_gain_of_bader_electrons_with_the_hole": 0.15, "correction_for_the_hole's_images_already_included_eV": 2.66}}, {"line": "C 1s", "atom": "C7", "which_is": "C in W(NtBu)2(NMe2)2, bonded to N and 3 C", "atoms_like_it_with_itself": 1, "bond_lengths_ang": {"N": [1.46], "C": [1.54, 1.55, 1.55]}, "height_over_the_clean_face's_outermost_heavy_atom_ang": 5.2, "binding_energy_eV": {"r²SCAN": 292.26, "HSE06": 292.41, "PBEsol": 292.32}, "shifts": [{"from": "free W(NtBu)2(NMe2)2's C bonded to N and 3 C", "eV": {"r²SCAN": 1.28, "HSE06": 1.33, "PBEsol": 1.22}, "initial-state_part_in_r²SCAN_eV": 2.05, "final-state_part_in_r²SCAN_eV": -0.77}], "in_r²SCAN": {"bader_charge_without_and_with_the_hole_e": [0.41, -0.66], "species'_gain_of_bader_electrons_with_the_hole": 0.2, "correction_for_the_hole's_images_already_included_eV": 2.81}}, {"line": "C 1s", "atom": "C8", "which_is": "C in W(NtBu)2(NMe2)2, bonded to 3 H and C", "atoms_like_it_with_itself": 3, "bond_lengths_ang": {"H": [1.08, 1.09, 1.09], "C": [1.52]}, "height_over_the_clean_face's_outermost_heavy_atom_ang": 4.4, "binding_energy_eV": {"r²SCAN": 290.15, "HSE06": 290.19, "PBEsol": 290.15}, "shifts": [{"from": "free W(NtBu)2(NMe2)2's C bonded to 3 H and C", "eV": {"r²SCAN": 0.29, "HSE06": 0.3, "PBEsol": 0.25}, "initial-state_part_in_r²SCAN_eV": 1.0, "final-state_part_in_r²SCAN_eV": -0.71}], "in_r²SCAN": {"bader_charge_without_and_with_the_hole_e": [0.04, -1.1], "species'_gain_of_bader_electrons_with_the_hole": 0.15, "range_of_the_like_atoms'_initial-state_shifts_from_this_one_eV": [-0.38, 0.0], "correction_for_the_hole's_images_already_included_eV": 2.74}}, {"line": "C 1s", "atom": "C9", "which_is": "C in W(NtBu)2(NMe2)2, bonded to 3 H and C", "atoms_like_it_with_itself": 3, "bond_lengths_ang": {"H": [1.09, 1.09, 1.09], "C": [1.55]}, "height_over_the_clean_face's_outermost_heavy_atom_ang": 5.8, "binding_energy_eV": {"r²SCAN": 290.73, "HSE06": 290.81, "PBEsol": 290.73}, "shifts": [{"from": "free W(NtBu)2(NMe2)2's C bonded to 3 H and C", "eV": {"r²SCAN": 0.88, "HSE06": 0.93, "PBEsol": 0.84}, "initial-state_part_in_r²SCAN_eV": 1.67, "final-state_part_in_r²SCAN_eV": -0.79}], "in_r²SCAN": {"bader_charge_without_and_with_the_hole_e": [-0.04, -1.1], "species'_gain_of_bader_electrons_with_the_hole": 0.17, "range_of_the_like_atoms'_initial-state_shifts_from_this_one_eV": [-0.09, 0.03], "correction_for_the_hole's_images_already_included_eV": 2.88}}, {"line": "O 1s", "atom": "O10", "which_is": "surface O bonded to 3 Al, and to W of the species", "atoms_like_it_with_itself": 1, "bond_lengths_ang": {"Al": [1.76, 1.81, 1.89], "species W": [2.66]}, "height_over_the_clean_face's_outermost_heavy_atom_ang": -0.1, "binding_energy_eV": {"r²SCAN": 535.27, "HSE06": 535.21, "PBEsol": 535.4}, "shifts": [{"from": "the substrate's own line", "eV": {"r²SCAN": -0.07, "HSE06": -0.03, "PBEsol": -0.06}, "initial-state_part_in_r²SCAN_eV": -0.04, "final-state_part_in_r²SCAN_eV": -0.03}], "in_r²SCAN": {"bader_charge_without_and_with_the_hole_e": [-1.63, -0.94], "correction_for_the_hole's_images_already_included_eV": 2.42}}, {"line": "O 1s", "atom": "O11", "which_is": "surface O bonded to 3 Al, and to W of the species", "atoms_like_it_with_itself": 1, "bond_lengths_ang": {"Al": [1.78, 1.87, 2.13], "species W": [2.4]}, "height_over_the_clean_face's_outermost_heavy_atom_ang": 0.1, "binding_energy_eV": {"r²SCAN": 535.64, "HSE06": 535.6, "PBEsol": 535.75}, "shifts": [{"from": "the substrate's own line", "eV": {"r²SCAN": 0.3, "HSE06": 0.36, "PBEsol": 0.29}, "initial-state_part_in_r²SCAN_eV": 0.66, "final-state_part_in_r²SCAN_eV": -0.36}], "in_r²SCAN": {"bader_charge_without_and_with_the_hole_e": [-1.59, -0.94], "correction_for_the_hole's_images_already_included_eV": 2.44}}, {"line": "Al 2p3/2", "atom": "Al12", "which_is": "surface Al bonded to 3 O, and to N of the species", "atoms_like_it_with_itself": 3, "bond_lengths_ang": {"O": [1.7, 1.72, 1.78], "species N": [1.92]}, "height_over_the_clean_face's_outermost_heavy_atom_ang": 0.3, "binding_energy_eV": {"r²SCAN": 78.18, "HSE06": 78.13, "PBEsol": 78.06}, "shifts": [{"from": "the substrate's own line", "eV": {"r²SCAN": -0.51, "HSE06": -0.44, "PBEsol": -0.41}, "initial-state_part_in_r²SCAN_eV": -0.59, "final-state_part_in_r²SCAN_eV": 0.08}], "in_r²SCAN": {"bader_charge_without_and_with_the_hole_e": [2.46, 2.92], "range_of_the_like_atoms'_initial-state_shifts_from_this_one_eV": [-0.29, 0.2], "correction_for_the_hole's_images_already_included_eV": 2.44}}], "agreement_of_the_functionals": {"shifts_whose_sign_they_agree_on": 10, "shifts_whose_sign_they_disagree_on": 0, "other_shifts_within_0.1_eV_of_zero_in_one_or_more": 2, "their_mean_span": "0.09 eV, or 13% of the shifts' mean size"}, "clean_face's_top_atoms'_binding_energies_in_r²SCAN_eV": ["Al bonded to 3 O, 0.0 Å deep: 79.04", "O bonded to 3 Al, 0.1 Å deep: 535.48", "Al bonded to 6 O, 1.0 Å deep: 78.19", "Al bonded to 6 O, 1.3 Å deep: 78.65"], "structure": {"about": "In Å, with z along the outward normal. The atoms with lines are numbered, and the rest of the species and the slab's nearest atoms follow.", "cell_ang": [[12.576, 0.0, 0.0], [-6.288, 10.891, 0.0], [0.0, 0.0, 24.0]], "atoms": ["W1 0.00 0.00 0.00", "N2 -1.42 1.68 -0.01", "C3 -0.83 2.88 0.62", "N4 1.78 0.58 0.12", "N5 -0.40 -0.07 1.70", "C6 2.77 0.91 1.20", "C7 -0.83 -0.19 3.09", "C8 2.16 1.75 2.31", "C9 -0.99 1.19 3.77", "O10 1.38 -0.50 -2.22", "O11 -1.12 -0.78 -1.98", "Al12 -0.75 -2.51 -1.78", "C 3.33 -0.40 1.74", "C 3.91 1.73 0.58", "H 3.78 -0.98 0.94", "H 2.55 -1.00 2.21", "H 4.11 -0.19 2.49", "H 3.55 2.63 0.08", "H 4.60 2.03 1.37", "H 4.49 1.15 -0.14", "H 1.33 1.22 2.77", "H 1.80 2.70 1.92", "H 2.91 1.95 3.07", "C 0.21 -0.99 3.88", "C -2.20 -0.89 3.24", "H -0.10 1.82 3.68", "H -1.84 1.74 3.38", "H -1.16 1.02 4.84", "H 0.39 -1.96 3.41", "H 1.17 -0.47 3.94", "H -0.15 -1.16 4.89", "H -2.91 -0.55 2.49", "H -2.60 -0.64 4.23", "H -2.13 -1.97 3.18", "C -2.73 1.37 0.59", "H -3.46 2.13 0.29", "H -3.09 0.42 0.22", "H -2.66 1.35 1.68", "H -1.55 3.70 0.58", "H 0.05 3.19 0.07", "H -0.57 2.69 1.66", "C 1.12 -2.84 0.38", "N -0.15 -2.17 0.02", "C -1.22 -2.75 0.84", "H 1.94 -2.44 -0.19", "H 1.04 -3.91 0.16", "H 1.31 -2.71 1.45", "H -2.17 -2.23 0.67", "H -0.96 -2.71 1.90", "H -1.37 -3.80 0.56", "O 0.72 -3.11 -2.37", "O -2.07 -3.54 -2.20", "Al 2.64 0.60 -1.67", "Al 1.85 -1.99 -3.13", "Al -2.61 -0.43 -3.05", "Al 0.10 0.10 -3.48", "Al -1.70 2.12 -1.84", "O 4.21 0.03 -2.19", "O 3.34 -2.42 -2.21", "O -0.12 1.51 -2.25", "O 0.58 4.17 -2.21", "O 0.46 -1.50 -4.40", "O 2.49 2.21 -2.26", "O -3.01 1.11 -2.28", "O 5.05 2.64 -2.20", "O 2.96 -1.04 -4.37", "O -3.74 -1.53 -2.18", "O -1.50 0.51 -4.36", "O 1.26 1.23 -4.41", "O -2.31 -1.87 -4.31", "O -1.98 3.76 -2.23", "O -4.64 3.11 -2.20", "O 2.36 -5.15 -2.23", "Al -1.71 -5.08 -3.06"]}, "run_times": ["the ground state of a slab in VASP, in PBEsol and then r²SCAN and then HSE06, with its answer to a field (187 atoms): 2,443 s on 16 vCPUs (Intel Xeon).", "a core hole of a slab in VASP, in PBEsol and then r²SCAN and then HSE06, 12 runs (187 atoms): 1,217 to 2,977 s each on 16 vCPUs (AMD EPYC, Intel Xeon)."]}